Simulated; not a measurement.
{"formula": "La5PdGe2", "space_group": "Pbam", "property": "relaxed structure and formation energy", "method": {"name": "r²SCAN", "program": "dft", "known_error": "On alloys and other crystals with few anions or none in our tests, it missed measured formation enthalpies by 0.05 eV per atom and volumes by 1.5% on average. Its competing phases and elements may have used any of our builds. Put on one zero, their energies agreed within 0.13 meV per atom in nine of ten, but about one magnetic run in fifty ended in another state."}, "notes": ["The hull is built from a list of measured and predicted phases of these elements, in the same method. Most of those were relaxed by a learned potential and then loosely by DFT, which in a few left the potential's cell as it was.", "In our tests the cohesive energies of 22 transition metals missed by 0.4 eV per atom on average, and a compound carries its elements' errors in proportion.", "The states at the Fermi level are averaged over about 0.1 eV.", "A label such as La1 counts that element's sites, in the structure's order.", "The formation energy is relative to double hcp La, fcc Pd (ferromagnetic in r²SCAN, unlike the real metal; the moments lower that metal by about 10 meV per Pd atom) and diamond Ge.", "Our list of phases has no other structure of this formula, so none was compared."], "structure": {"cell": {"a": 8.098, "b": 12.7, "c": 4.62}, "sites": [["La", "2a", 0, 0, 0], ["La", "4g", 0.1683, 0.2817, 0], ["La", "4h", 0.1868, 0.5698, 0.5], ["Pd", "2c", 0, 0.5, 0], ["Ge", "4h", 0.0586, 0.829, 0.5]], "relaxed_in": "r²SCAN", "before_relaxation": {"source": "a guess, made by putting other elements into a known structure and scaling its cell", "space_group": "Pbam", "cell": {"a": 8.067, "b": 12.619, "c": 4.583}, "sites": [["La", "2a", 0, 0, 0], ["La", "4g", 0.1614, 0.2865, 0], ["La", "4h", 0.179, 0.5666, 0.5], ["Pd", "2c", 0, 0.5, 0], ["Ge", "4h", 0.0618, 0.8297, 0.5]]}}, "values": {"formation_energy_eV_per_atom": -0.769, "energy_above_hull_meV_per_atom": 22, "cohesive_energy_eV_per_atom": 4.71, "band_gap_eV": 0.0, "states_at_fermi_level_per_eV_per_atom": 0.63, "unenhanced_sommerfeld_coefficient_mJ_per_K2_per_mol_of_atoms": 1.49, "density_g_per_cm3": 6.61, "volume_Å3_per_atom": 29.7, "magnetic_order": "none", "dimensions_of_bonding": 3, "is_polar": false, "nearest_neighbours_Å": {"La–Pd": 2.9, "La–Ge": 3.21}, "neighbours": {"La1": "4 Ge at 3.21 Å and 8 La (4 at 3.54, 2 at 3.83 and 2 at 3.86 Å)", "La2": "1 Pd at 3.09 Å, 4 Ge (2 at 3.25 and 2 at 3.27 Å) and 4 La (2 at 3.74, 1 at 3.83 and 1 at 3.86 Å)", "La3": "2 Pd at 2.90 Å (106° apart), 3 Ge (1 at 3.27, 1 at 3.45 and 1 at 3.69 Å) and 5 La (1 at 3.51, 2 at 3.54 and 2 at 3.74 Å)", "Pd": "6 La (4 at 2.90 and 2 at 3.09 Å) [octahedron, angles 74 to 106°]", "Ge": "9 La at 3.21 to 3.69 Å"}, "lowest_mixture_of_other_formulas": [{"formula": "La4Ge3", "space_group": "I-43d", "share_of_atoms": 0.583, "formation_energy_eV_per_atom": -0.974, "structure_is_by_analogy": true}, {"formula": "La7Pd3", "space_group": "P6_3mc", "share_of_atoms": 0.417, "formation_energy_eV_per_atom": -0.534, "structure_is_from": "the Materials Project"}], "energy_above_that_mixture_meV_per_atom": 22}, "notes_on_the_results": {"notes": ["DFT reaches this structure both by itself and after a learned potential has taken the relaxation's first steps. No distortion of lower symmetry was looked for, except any that an order of spins or orbitals brings, so the crystal may be unstable against one.", "No lower state came from starting with parallel spins."]}, "run_times": {"relaxation_and_ground_state": ["The learned potential PET-MAD, first guess at the structure, which DFT may not use (16 atoms): 12 s on 4 vCPUs (AMD EPYC).", "r²SCAN single point, 3 runs (16 atoms): from 48 s (72 k-points, light settings) to 70 s (24 k-points, spin-polarised) on 4 vCPUs (Intel Xeon), summing to 2.9 min.", "r²SCAN single point, 3 runs (16 atoms): from 28 s to 32 s (both of those: 72 k-points, spin-polarised, light settings) on 16 vCPUs (Intel Xeon), summing to 89 s.", "r²SCAN relaxation, 2 runs (16 atoms): 21 s (36 k-points, 5 steps) and 51 s (96 k-points, 7 steps) on 16 vCPUs (Intel Xeon).", "r²SCAN single point with band energies (16 atoms, 135 k-points, bands at 117 k-points): 55 s on 16 vCPUs (Intel Xeon).", "Together these used 70 vCPU-minutes."]}}